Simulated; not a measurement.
{"property": "capture of carriers at a defect's level", "host": "4H-SiC", "formula": "SiC", "space_group": "P6_3mc", "defect": "an interstitial C next to an interstitial N", "symbol": "C_i–N_i", "level": "(+1/0)", "method": "Every value is calculated by DFT, and not measured, in our plane-wave PAW DFT code. Each is under its method's name: the screened hybrid HSE06; DD-r²SCAN, which is r²SCAN with a share of 1/ε∞ = 0.151 of unscreened exact exchange; the middle-range hybrid HISS; or plain r²SCAN, whose gap is too narrow. The cell has 160 sites, on r²SCAN's lattice, with a shifted 2×2×2 k-mesh and smooth cutoffs centred on 480 eV (HSE06 and HISS) and 510 eV (DD-r²SCAN and r²SCAN). Each charge's start came from a search of many sites, shapes and spins in r²SCAN and HSE06, on an earlier build. HSE06 relaxed those starts. To find two states that a downhill path joins, one charge's structure is then given the other charge and relaxed. Each method relaxed both states at those spins, and followed each along the line through the minima, with closed shells kept unpolarised. Lower electronic states were searched for at both minima's structures, and not at the other points. The points take a looser SCF tolerance than the default, which moved a test's energy by under 0.2 meV. Where the carrier leaves its orbital on the defect, the difference of the two curves is extended as a straight line. Levels have Kumagai and Oba's correction (Phys. Rev. B 89, 195205), and count from that method's own band edges. The ions beyond the cell are added, as a second vibration that a point charge displaces, to the relaxation energies, Huang–Rhys factors, light, barriers and cross-sections. Cross-sections follow Alkauskas, Yan and Van de Walle (Phys. Rev. B 90, 075202), on each method's anharmonic curves. All take HSE06's electron–phonon coupling with the bands within 26 meV of the edge, uncorrected for the cell's charge, and a point charge's Sommerfeld factor at HSE06's harmonic mean mass. That analysis is by our own code. There is no spin–orbit coupling, dispersion term, vibrational entropy or narrowing of the gap by vibrations.", "lab_check": {"result": "This kind missed most of the marks that were set before it was compared with measurements. Only its levels passed. The figures are HSE06's, mostly for Si, Ge and GaN, and no gate oxide or silicon nitride was checked.", "levels": "Passed in HSE06 and DD-r²SCAN, and missed in the other two. 55 of 57 were found, and missed by 0.13 eV on average (10% of the gap), and by up to 0.67. DD-r²SCAN's missed by 0.13, HISS's by 0.18 and r²SCAN's by 0.28. Differences within a host missed by 0.14 eV, which is 90% of their mean size, though those over 0.2 eV had the right sign in 93% of pairs. The only three in oxides (Ga₂O₃ and ZnO) were all about 0.4 eV too shallow (34 to 71% of their depth). HSE06's gaps of GaN and AlN are 8% too narrow, and the other hybrids' 5 to 16% too wide. Oxides' gaps may be further off.", "relaxation_energies": "Missed. 20 were too large by 0.17 eV on average (53% of the measured mean), as an offset and not a factor, and the other hybrids' were larger still. In GaN about 0.07 eV of that comes from how the measured ones are defined. Changes within a host were good to 28%, and those over 0.1 eV had the right sign in 96% of pairs. Ten phonon energies were 37% too low, largely as they leave out the ions beyond the cell.", "light": "Missed. All 16 energies were too low, by 0.45 eV on average (17%; DD-r²SCAN's missed by 12% and HISS's by 11%) and by up to 1.3 in ZnO, though changes over 0.2 eV within a host all had the right sign. Ten widths in GaN were within 11% on average, but their order was unreliable.", "cross_sections": "Missed badly. 30 of 44 got a value. The 16 that release under three times their relaxation energy were off by a median factor of 10, and by up to 10⁵. The other 14 were off by a median factor of about 6,000, and by up to 10¹⁰ or more, nearly all too low, as were all 7 at attractive centres.", "barriers": "Missed. The cross-sections' own had a value for only 11, which missed by 0.02 eV on average, or as much as their size. Of the 16 classical barriers on the curves, 8 were under 0.1 eV, and the rest were 0.12 to 2.3 eV. So a high barrier or a small cross-section here doesn't show that the real capture is slow."}, "known_error": "A random sample, of 69 levels of 25 defects, was repeated in HSE06 in a cell about twice as large, at one k-point. In gaps over 2 eV the levels moved by 0.3% of the gap on average, the relaxation energies by 1.5% of their mean and the barriers by 5% of theirs. In narrower gaps those were 1.3%, 7% and 27%, the last mostly in a few cases. Cross-sections typically moved under twofold, but at worst by over 10⁵ (in Ge). By the later, fuller set of those repeats, about one in nine distances between the minima, and one in seven Huang–Rhys factors, moved by 10% or more. Searching 26 crossings in all coordinates changed their barriers by about 20% of their mean, and lowered 5 by over 0.1 eV. In a small cell, VASP's HSE06 repeated 172 sums of the two relaxation energies to 0.3% of their mean in the wider gaps, and to 0.5% in the narrower. In one more it ended in another electronic state, and was 55% higher. A barrier that rests on an extended curve is rough. Searching 61 defects again, with three times the random moves, found a lower state at 7 of their 183 stable charges (4%).", "definitions": "Q is the mass-weighted distance along the straight line from the higher charge's minimum (x = 0) to the lower's (x = 1). A charge's relaxation energy is its energy at the other's structure above its own minimum. Its phonon energy is from the cell's curvature along Q about that minimum, and its Huang–Rhys factor counts the phonons in its relaxation. A barrier on the curves is the least classical energy at which the two states meet, with the carrier at its band's edge. Tunnelling or a crossing off the line can make a real activation energy far lower, and a repulsive centre's field adds to it. Marcus's is (released − λ)²/4λ, for the mean relaxation energy λ, where the two are within twofold. A capture is inverted if it releases more than the final charge's relaxation energy. Light's energies are vertical ones, between the level and that band's edge. They're given where they lie in the gap and both charges keep the carrier on the defect, and don't show that it glows. A width is at half height, for a Gaussian. It takes one vibration along the line for all those in the cell, and so is narrower than they would give wherever soft and stiff ones both take part. A cross-section is for direct capture by many phonons alone, into one final structure, and is the coefficient over √(3kT/m), with the density-of-states mass. It leaves out capture through excited or hydrogen-like states, other vibrations, Auger capture and light, so a real one can be far larger. The carrier is taken to be in its band, though many oxides trap holes by themselves. A host's atom between the sites, with an empty site beside it, has sometimes just swung aside by about 1 Å, with its bonds whole. A small v is a vacancy.", "notes_with_values_in_HSE06_unless_they_name_another_method": ["Some of these results are doubtful; see the notes after them."], "band_gap_eV": {"HSE06": 3.14, "DD-r²SCAN": 3.5, "HISS": 3.68, "r²SCAN": 2.61}, "level_above_valence_band_eV": {"HSE06": 1.81, "DD-r²SCAN": 1.89, "HISS": 2.0, "r²SCAN": 1.45}, "distance_between_the_minima_u½Å": {"HSE06": 0.76, "DD-r²SCAN": 0.75, "HISS": 0.74, "r²SCAN": 0.76}, "longest_move_of_an_atom_Å": {"HSE06": 0.09, "DD-r²SCAN": 0.1, "HISS": 0.1, "r²SCAN": 0.09}, "part_of_each_relaxation_energy_from_ions_beyond_the_cell_eV": 0.09, "states": [{"charge": 1, "net_spin_μB": 0, "structure_in_HSE06": "One N lies 0.80 Å from a 4-fold site of C, with 1 C at 1.41 Å and 2 Si at 1.65 to 1.72 Å. One C lies between the sites, with 2 C at 1.39 to 1.43 Å and 1 Si at 1.75 Å. Those two atoms are 2.21 Å apart. Of the host's other atoms, these have drawn apart: Si–C from 1.89 to 2.84 Å and Si–C from 1.89 to 2.90 Å.", "relaxation_energy_eV": {"HSE06": 0.44, "DD-r²SCAN": 0.45, "HISS": 0.49, "r²SCAN": 0.41}, "phonon_energy_meV": {"HSE06": 71, "DD-r²SCAN": 74, "HISS": 79, "r²SCAN": 68}, "Huang_Rhys_factor": {"HSE06": 5.6, "DD-r²SCAN": 5.6, "HISS": 5.8, "r²SCAN": 5.4}}, {"charge": 0, "net_spin_μB": 1, "structure_in_HSE06": "One N lies 0.81 Å from a 4-fold site of C, with 1 C at 1.43 Å and 2 Si at 1.65 to 1.71 Å. One C lies between the sites, with 2 C at 1.43 to 1.50 Å and 1 Si at 1.72 Å. Those two atoms are 2.21 Å apart. Of the host's other atoms, these have drawn apart: Si–C from 1.89 to 2.83 Å and Si–C from 1.89 to 2.87 Å.", "relaxation_energy_eV": {"HSE06": 0.42, "DD-r²SCAN": 0.44, "HISS": 0.47, "r²SCAN": 0.39}, "phonon_energy_meV": {"HSE06": 70, "DD-r²SCAN": 72, "HISS": 77, "r²SCAN": 67}, "Huang_Rhys_factor": {"HSE06": 5.5, "DD-r²SCAN": 5.6, "HISS": 5.7, "r²SCAN": 5.2}}], "electron_capture": {"reaction": "C_i–N_i(+1) + e⁻ → C_i–N_i(0)", "centre": "attractive", "energy_released_eV": {"HSE06": 1.33, "DD-r²SCAN": 1.61, "HISS": 1.68, "r²SCAN": 1.16}, "barrier_rests_on_an_extended_curve_in": "DD-r²SCAN and r²SCAN", "Marcus's_barrier_eV": {"HSE06": 0.47, "DD-r²SCAN": 0.77, "HISS": 0.75, "r²SCAN": 0.36}, "emitted_light_eV": {"HSE06": 0.91, "DD-r²SCAN": 1.18, "HISS": 1.21, "r²SCAN": 0.77}, "its_width_at_0_K_eV": {"HSE06": 0.43, "DD-r²SCAN": 0.44, "HISS": 0.47, "r²SCAN": 0.41}, "absorbed_light_that_frees_the_carrier_eV": {"HSE06": 1.76, "DD-r²SCAN": 2.06, "HISS": 2.17, "r²SCAN": 1.56}, "doubts_on_the_cross_section": "In HSE06 the capture releases over three times its relaxation energy, where one vibration gives far too little, and other routes usually take over. An attractive centre often captures much faster through its hydrogen-like states.", "direct_multiphonon_cross_section_at_300_K_cm²": {"HSE06": 3.6e-17, "DD-r²SCAN": 1.1e-18, "HISS": 1.6e-18, "r²SCAN": 1.5e-16}, "its_range_among_the_hybrids_in_decades": 1.5, "in_HSE06": {"coupling_eV_per_u½Å": 0.06, "coupling_taken_at": "C_i–N_i(0)", "Sommerfeld_factor_at_300_K": 9.5, "coefficient_at_300_K_cm³_per_s": 7.1e-10, "cross_section_cm²": {"150 K": 5.3e-17, "450 K": 4.2e-17}, "its_activation_energy_near_300_K_eV": 0.0}}, "hole_capture": {"reaction": "C_i–N_i(0) + h⁺ → C_i–N_i(+1)", "centre": "neutral", "energy_released_eV": {"HSE06": 1.81, "DD-r²SCAN": 1.89, "HISS": 2.0, "r²SCAN": 1.45}, "Marcus's_barrier_eV": {"HSE06": 1.12, "DD-r²SCAN": 1.18, "HISS": 1.19, "r²SCAN": 0.69}, "emitted_light_eV": {"HSE06": 1.38, "DD-r²SCAN": 1.44, "HISS": 1.51, "r²SCAN": 1.04}, "its_width_at_0_K_eV": {"HSE06": 0.44, "DD-r²SCAN": 0.45, "HISS": 0.48, "r²SCAN": 0.42}, "absorbed_light_that_frees_the_carrier_eV": {"HSE06": 2.23, "DD-r²SCAN": 2.33, "HISS": 2.47, "r²SCAN": 1.84}, "doubts_on_the_cross_section": "In HSE06 the capture releases over three times its relaxation energy, where one vibration gives far too little, and other routes usually take over.", "direct_multiphonon_cross_section_at_300_K_cm²": {"HSE06": 3.7e-21, "DD-r²SCAN": 1.9e-21, "HISS": 1.9e-21, "r²SCAN": 3.3e-19}, "its_range_among_the_hybrids_in_decades": 0.3, "in_HSE06": {"coupling_eV_per_u½Å": 0.028, "coupling_taken_at": "C_i–N_i(+1)", "Sommerfeld_factor_at_300_K": 1.0, "coefficient_at_300_K_cm³_per_s": 3.3e-14, "cross_section_cm²": {"150 K": 3e-21, "450 K": 8.2e-21}, "its_activation_energy_near_300_K_eV": 0.03}}, "agreement_between_methods": {"the_level_lies": {"in the gap's upper half": "HSE06, DD-r²SCAN, HISS and r²SCAN"}, "the_lower_barrier_on_the_curves_is": {"the electron's": "HSE06, DD-r²SCAN, HISS and r²SCAN"}, "the_electron's_capture_is": {"inverted": "HSE06, DD-r²SCAN, HISS and r²SCAN"}, "the_hole's_capture_is": {"inverted": "HSE06, DD-r²SCAN, HISS and r²SCAN"}, "range_of_λ_among_the_hybrids_as_percent_of_its_mean": 12}, "atoms_in_HSE06": {"orbital_that_takes_the_carrier": "By Löwdin's projections at x = 0.5 and one k-point, which can make like atoms differ, it has 42% on C1 (mostly p), 7% on C2 (mostly p), 6% on C3 (mostly p) and 5% on Si4 (mostly p), and 4% on the half of the atoms that is furthest from the defect.", "bonds_and_near_distances_that_change_most_Å_from_+1_to_0": ["C3–C1 1.432 → 1.496", "Si4–C3 1.910 → 1.846", "Si5–C3 1.888 → 1.842", "Si3–C2 1.889 → 1.845", "C2–C1 1.392 → 1.431", "Si2–C3 2.230 → 2.266"], "columns": "atom | place at x = 0, in Å from the defect's middle | move to x = 1, in Å | moments at x = 0 and 1, in μB | Bader charges likewise", "nearest_atoms": ["N1 | -0.73 0.79 0.23 | 0.02 0.01 0.05 | 0.00 0.01 | -1.99 -2.01", "C1 | 0.73 -0.79 -0.23 | 0.01 0.02 -0.03 | 0.00 0.36 | -0.78 -0.94", "C2 | 1.68 -1.78 -0.47 | 0.04 -0.02 0.00 | 0.00 0.08 | -1.85 -2.04", "C3 | 0.42 0.57 -0.55 | 0.02 0.09 -0.01 | 0.00 0.07 | -0.75 -0.94", "Si1 | -1.95 1.89 0.47 | 0.00 -0.01 0.01 | 0.00 0.00 | 2.97 2.97", "Si2 | -0.72 -0.85 0.73 | 0.04 0.00 -0.04 | 0.00 0.05 | 2.97 2.99", "Si3 | 3.13 -0.87 0.32 | -0.02 -0.02 -0.01 | 0.00 0.04 | 2.86 2.87", "Si4 | 1.61 1.77 0.32 | 0.00 0.01 -0.02 | 0.00 0.04 | 2.85 2.86", "Si5 | 0.00 0.84 -2.37 | 0.00 0.01 0.03 | 0.00 0.04 | 2.87 2.87"]}, "curves_in_HSE06": {"columns": "x | Q in u½Å | the cell's energy in eV above its own minimum, of C_i–N_i(+1) | of C_i–N_i(0). Brackets mark a point that the curve leaves out, as one charge's electrons are changing their state there or before it, and a dash one that wasn't obtained.", "points": ["-2.68 | -2.04 | 2.605 | –", "-1.97 | -1.50 | 1.404 | (2.726)", "-1.30 | -0.99 | 0.603 | 1.705", "-0.63 | -0.48 | 0.142 | 0.874", "0.00 | 0.00 | 0.000 | 0.332", "0.25 | 0.19 | 0.022 | 0.187", "0.50 | 0.38 | 0.087 | 0.084", "0.75 | 0.57 | 0.196 | 0.021", "1.00 | 0.76 | 0.347 | 0.000", "1.65 | 1.26 | 0.931 | 0.142", "2.33 | 1.78 | 1.841 | 0.602", "3.03 | 2.31 | 3.059 | 1.401", "3.76 | 2.86 | 4.629 | 2.599"]}, "host_crystal": {"primitive_cell_Å": ["3.0779 0.0000 0.0000", "-1.5390 2.6655 0.0000", "0.0000 0.0000 10.0772"], "supercell_matrix": [[0, 4, 0], [2, -1, -1], [-5, -2, 0]], "nearest_image_Å": 12.3, "means_over_directions_in_r²SCAN": {"optical_permittivity": 6.64, "static_permittivity": 10.0, "mean_longitudinal_optical_phonon_meV": 121}, "masses_of_one_band_and_valley_in_HSE06": {"electron": {"density_of_states": 0.35, "harmonic_mean": 0.34}, "hole": {"density_of_states": 1.6, "harmonic_mean": 0.68}}}, "notes_on_the_results": {"notes_with_values_in_HSE06_unless_they_name_another_method": ["This C_i–N_i(+1) lies 1.00 eV above the lowest that was found at that charge, and so is metastable. The level between the two charges' lowest states is at 2.81 eV from the valence band's edge.", "C_i–N_i(0) is never the lowest charge (a negative U), by at least 0.16 eV: +1 and -1 are equal at 2.66 eV from the valence band's edge."]}, "run_times": ["HSE06 relaxation and search for lower electronic states in our DFT code, 4 runs (162 atoms): 26 to 35 s each on one H100.", "HSE06 in our DFT code: both charges' relaxations, the points of both curves, and the searches for lower electronic states (162 atoms): 192 s on one H100.", "HSE06 relaxation of the perfect supercell, and band edges in the primitive cell, in our DFT code (160 atoms): 14 s on one H200.", "HSE06 electron–phonon couplings with the band edges in our DFT code (162 atoms): 125 s on one H100.", "DD-r²SCAN in our DFT code: both charges' relaxations, the points of both curves, and the searches for lower electronic states (162 atoms): 284 s on one H100.", "DD-r²SCAN relaxation of the perfect supercell, and band edges in the primitive cell, in our DFT code (160 atoms): 15 s on one H200.", "HISS in our DFT code: both charges' relaxations, the points of both curves, and the searches for lower electronic states (162 atoms): 275 s on one H100.", "HISS relaxation of the perfect supercell, and band edges in the primitive cell, in our DFT code (160 atoms): 38 s on one H200.", "r²SCAN in our DFT code: both charges' relaxations, the points of both curves, and the searches for lower electronic states (162 atoms): 1,353 s on 32 vCPUs (Intel Xeon 6975P-C).", "r²SCAN relaxation of the perfect supercell, and band edges in the primitive cell, in our DFT code (160 atoms): 17 s on 32 vCPUs (AMD EPYC)."]}